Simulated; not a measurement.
{"formula": "Zn2V2O7", "space_group": "C2/c", "property": "a calculation that gave no result", "of": {"calculation": "a search for hops in a learned potential", "settings": {"ion": "O", "by": "interstitial"}}, "method": {"name": "a search for hops in a learned potential, for the crystal as relaxed in r²SCAN", "program": "UPET 0.3.1, and the DFT code"}, "notes": ["The remaining notes are on the crystal's structure and ground state.", "In our tests on thirteen oxides of pentavalent V, the gap in r²SCAN was from 13% narrower than the measured one to 30% wider, and more often wider."], "caution": "Some of these results are doubtful; see the notes after them.", "structure": {"cell": {"a": 7.47, "b": 8.262, "c": 10.1, "beta": 111.62}, "sites": [["Zn", "8f", 0.1773, 0.0744, 0.4791], ["V", "8f", 0.2436, 0.255, 0.7936], ["O", "4e", 0, 0.6879, 0.25], ["O", "8f", 0.1108, 0.096, 0.105], ["O", "8f", 0.2156, 0.2703, 0.3618], ["O", "8f", 0.2169, 0.4163, 0.1143]], "relaxed_in": "r²SCAN", "starting_structure": "a calculated one from the Materials Project"}, "ground_state": {"method": "r²SCAN", "program": "dft", "energy_above_hull_meV_per_atom": 0, "magnetic_order": "none"}, "notes_on_the_results": {"notes": ["No barrier is given for interstitial O, since the search in the learned potential failed to reach the saddle of a hop that may decide the barrier, and a second search, in PET-OMat, gave no sound path either. So DFT had no sound path to calculate. The search ran in the learned potential PET-MAD, in a supercell of 88 atoms that repeats every 10.1 Å, with the crystal's lattice held. The interstitial and its saddles were then relaxed again in a cell of 264 atoms (14.6 Å), whose energies are given. The potential has no notion of charge. The interstitial can rest in several forms. Form A is at (0.08, 0.42, 0.13), with 1 V at 1.83 Å and 1 O at 1.45 Å. Form B, which is 0.17 eV higher, is at (0.59, 0.14, 0.55), with 1 V at 1.82 Å and 1 O at 1.46 Å. Form C, which is 0.20 eV higher, is a pair of O atoms 1.48 Å apart that share one O1 site. Form D, which is 0.26 eV higher, is at (0.09, 0.33, 0.29), with 1 V at 1.84 Å and 1 O at 1.46 Å. Form E, which is 0.29 eV higher, is at (0.18, 0.11, 0.06), with 1 V at 1.90 Å, 1 Zn at 1.96 Å and 1 O at 1.45 Å. Form F, which is 0.33 eV higher, is at (0.04, 0.24, 0.80), with 2 V at 1.82 to 2.11 Å and 1 O at 1.45 Å. Form G, which is 0.40 eV higher, is at (0.14, 0.23, 0.60), with 1 V at 1.89 Å, 1 Zn at 2.04 Å and 1 O at 1.48 Å. Form H is 0.43 eV higher. Energies are counted from the interstitial's lowest form. The interstitial's lowest hops are one from form C to form F, in which 2 atoms move together, by 0.91 and 0.77 Å, with its saddle at 0.35 eV; one from form F to form F, in which 2 atoms move together, by 0.80 and 0.80 Å, at 0.36 eV; one from form D to form G, in which 2 atoms move together, by 1.07 and 0.98 Å, at 0.41 eV; one from form A to form E, in which 2 atoms move together, by 2.14 and 1.10 Å, at 1.30 eV in the smaller cell; one from form E to form G, in which 2 atoms move together, by 2.51 and 2.24 Å, at 1.65 eV in the smaller cell. A saddle that is given only for the smaller cell couldn't be followed into the larger. Of 80 candidate hops, 10 were followed to a saddle. As the potential relaxes them, without DFT, the hops that it followed to a saddle cross the crystal along c at 1.65 eV, which is at best an upper limit. That figure doesn't count as a value. Halfway along, and roughly relaxed by the potential in the smaller cell, 2 hops whose saddles weren't reached lie at 0.36 eV and 0.38 eV. The search broke down there, so that is no result. Their bands had their highest images at 1.46 eV and 5.67 eV when given up, which is no result either. The search was then repeated with PET-OMat as the potential. As the potential relaxes them, without DFT, the hops that it followed to a saddle cross the crystal along [2 0 −1] at 1.08 eV, which is at best an upper limit. That figure doesn't count as a value. Halfway along, and roughly relaxed by the potential in the smaller cell, 2 hops whose saddles weren't reached lie at 0.35 eV and 0.39 eV. The search broke down there, so that is no result. Their bands had their highest images at 6.02 eV and 0.95 eV when given up, which is no result either. Every barrier, place, length and energy here, but the perfect crystal's, comes from structures that the learned potential relaxed and DFT didn't. Fixed settings of the search for hops, unless a run says otherwise: BFGS relaxes the defect's forms to 0.015 eV/Å or for 150 steps, whichever comes first. A band starts with 5 to 9 images between its ends, and has springs of 1 eV/Å² and the improved tangent. FIRE moves it to 0.3 eV/Å or for 25 steps, and then, with its top image climbing and looser limits for the others, to 0.04 eV/Å or for 80 steps. A band that passes a resting place is split there. A top image that hasn't settled is then moved on its own, by BFGS. A hop is given up if its ends relax to other places, if over 0.12 eV/Å is left on its top image, or if an atom jumps over 2.2 Å between images. In a larger cell BFGS relaxes each form and saddle to 0.01 eV/Å or for 110 steps, with a saddle kept from moving along its band. Any band still running 120 minutes into the search is stopped, and so is any relaxation at 180 minutes. Within one search, any second potential only recalculates the energies, with no atom moved, and its figures aren't given here.", "In hindsight, the atoms don't move in step in the hop whose moves are 2.51 and 2.24 Å, though they're said to move together. At the top of its path, at least one of them has under a third of the fastest one's pace, for the length of its move."]}, "run_times": {"this_calculation": ["The learned potential PET-MAD, relaxations and nudged elastic bands for an interstitial's hops (89 atoms, at least 10 paths, minima and saddles relaxed again with 265 atoms): 2.1 h on 16 vCPUs (AMD EPYC).", "The learned potential PET-OMat, relaxations and nudged elastic bands for an interstitial's hops (89 atoms, at least 13 paths, minima and saddles relaxed again with 265 atoms): 2.1 h on 16 vCPUs (AMD EPYC).", "Together these used 67 vCPU-hours."]}}